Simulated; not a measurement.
{"material": "amorphous SiO₂/largely crystalline HfO₂ with an oxide layer of Mo, at 3.6×10¹⁴ cations/cm²", "family": "thinner and thicker dipole layers between amorphous silica and largely crystalline hafnia", "design": {"dopant": "Mo", "codopant": null, "share": 50, "cations": 4}, "added_cations_1e14_per_cm2": {"Mo": 3.63}, "method": "Learned potentials made this structure. NEP89 quenched the two films, and PET-MAD relaxed them, and then, with every mass set to 25 u, melted the middle of the stack at 5000 K, held it at 3200 K for 4.5 ps, cooled it to 1400 K in 9 ps and then to 100 K, and relaxed it. r²SCAN at 500 eV (PAW, Γ point, dipole correction) then relaxed it for up to 12 steps, towards 0.12 eV/Å. Atoms tagged 0 stayed where the potentials put them, and those tagged 2 moved as one body. The undoped stacks' and crystalline oxides' values were calculated beforehand in the DFT code, with the same PAW files. A threshold shift is the vacuum step of a blank, which is the same stack with a layer of HfO₂, less this stack's. The blank's layer has as many cations as this one. What HSE06 adds to the blank is taken from a blank with eight. No cell was tested for whether bonds still join the silica to the hafnia.", "check_against_measurements": "At this dose the method failed its check. With La, Al and Y, mean shifts from the blank were 0.165 V off, where predicting no shift gives 0.166, though the three came out in the measured order. From the stack with no layer, which wasn't the check's zero, they were 0.05 V off. The measured values were interpolated or scaled from other doses, and the other elements and quantities are unchecked at this one. No measured shift was compared for Mo.", "limits": "There is no silicon channel, gate metal or fixed charge, and the layer was put at the interface by hand. The potentials have no explicit long-range electrostatics. PET-MAD's energies favour large dipoles more than r²SCAN's do, so it probably exaggerates differences between layers. The slab's free faces can set its gap. The melt's height is fixed by an assumed volume for each oxide, which the added thickness mostly repeats.", "note": "This is one small glass. Its step scatters from glass to glass by 0.6 to 1.2 V, depending on the layer, so only the mean of many is a prediction. A state's shares are as the DFT code divides it among the atoms, and another division would give other shares.", "zero_of_the_shifts": "The blank only adds HfO₂ to HfO₂, which should shift nothing, yet its vacuum step lies 0.21 ± 0.05 V from that of the stack with no layer, for an unknown cause. So the zero of these shifts is unsure by about that much, and those from the blank were mostly more negative than the measured ones. This layer's mean shift is negative from the blank and positive from the stack with no layer, so the calculation doesn't show which way it moves a threshold.", "r2SCAN": {"vacuum_step_hafnia_less_silica_eV": -0.858, "slab_gap_eV": 2.074, "highest_filled_state_shares": {"Si": 0.0, "O": 0.95, "Hf": 0.04, "Mo": 0.01}, "lowest_empty_state_shares": {"Si": 0.0, "O": 0.36, "Hf": 0.05, "Mo": 0.59}, "threshold_shift_V": -0.687, "largest_force_left_eV_per_angstrom": 0.082, "dopants": {"Mo": {"effective_coordination_number": 4.74, "oxygen_bond_angstrom": 1.842, "share_of_its_oxygens_on_Si": 0.2, "share_of_its_oxygens_on_Hf": 0.7}}, "Si_O_Si_bridges": 44, "oxygens_on_one_Si": 8, "O_O_bonds": 0}, "structure_from_the_learned_potentials": {"cell_angstrom": [10.5, 10.5, 29.0], "elements": "Si O Si Si Si O O O O Si O O Si O O O O O Si O O Si O O Si Si O Si O Si O O O O Si O O Si O Si O O O Si Si O Si Si Si O Si O O O Si O O O O O O O O Si O O O O O Si O O O Hf Hf Hf Hf Hf Hf O Hf O Hf O O O O O Hf Hf O O O O Hf O O O Hf O O O O O Hf O O O O Hf Hf Hf Hf O O O O O O O O Hf O Hf O O O Hf O O O O Hf O O O O Hf O Hf O O Hf O Mo O O O O O O O O Mo Mo O O O Mo O", "tags": "1111011000111011111000110010011000100100011110010011110001100100001101111212212111112121222112222111121212112122121122111121122111221122222212221111111111111111", "positions_angstrom": [[8.64, 9.404, 11.931], [7.798, 0.265, 11.873], [5.276, 8.842, 10.924], [2.244, 7.267, 9.681], [8.864, 7.868, 6.527], [0.26, 1.87, 12.094], [1.297, 6.137, 10.374], [5.533, 2.681, 6.865], [7.373, 4.471, 6.225], [2.384, 2.802, 9.08], [1.853, 10.144, 12.816], [9.367, 3.976, 10.562], [6.117, 6.026, 11.02], [10.433, 10.126, 8.756], [4.132, 9.723, 10.196], [8.864, 1.816, 9.647], [8.857, 8.688, 10.478], [3.26, 1.718, 9.886], [7.74, 7.961, 9.532], [9.747, 3.645, 5.576], [7.304, 3.575, 8.669], [9.928, 2.061, 5.956], [6.9, 5.451, 12.326], [10.012, 9.824, 12.595], [4.35, 5.27, 8.985], [6.373, 3.944, 7.375], [2.36, 8.335, 10.904], [0.784, 9.171, 7.743], [3.167, 4.187, 8.865], [0.53, 6.043, 11.818], [0.751, 4.47, 12.22], [6.188, 0.344, 5.846], [8.029, 0.079, 7.691], [1.421, 7.861, 8.429], [0.197, 3.267, 11.26], [2.064, 2.247, 7.617], [4.922, 0.519, 8.198], [6.243, 0.637, 12.14], [10.311, 8.581, 6.606], [8.949, 4.845, 6.357], [3.718, 6.763, 9.064], [9.46, 6.384, 11.904], [7.967, 8.265, 12.93], [8.873, 3.506, 9.068], [4.516, 0.729, 9.744], [1.906, 10.106, 7.06], [2.13, 1.106, 6.484], [0.476, 0.55, 13.048], [5.07, 1.144, 6.698], [5.334, 5.141, 7.716], [6.533, 2.082, 14.899], [5.556, 9.663, 12.291], [5.657, 1.294, 10.762], [7.3, 6.48, 10.019], [7.746, 10.481, 6.086], [3.649, 1.097, 5.9], [9.071, 6.394, 5.852], [5.167, 4.927, 10.35], [6.443, 8.893, 9.783], [9.815, 1.931, 7.585], [0.899, 1.515, 5.485], [5.395, 1.924, 16.017], [9.45, 4.824, 7.914], [9.256, 0.728, 8.524], [8.181, 7.773, 8.012], [7.981, 8.925, 5.646], [1.16, 7.219, 12.839], [6.027, 1.517, 13.44], [8.751, 1.072, 5.368], [2.127, 8.569, 12.482], [5.16, 7.293, 11.388], [1.057, 3.039, 9.914], [3.503, 0.962, 17.945], [7.057, 9.168, 23.202], [0.062, 4.977, 16.09], [8.807, 6.584, 22.104], [5.305, 1.333, 22.101], [1.894, 2.241, 18.158], [5.305, 6.582, 22.105], [7.001, 6.559, 14.699], [6.932, 4.785, 19.504], [1.612, 3.68, 19.581], [5.267, 2.261, 17.983], [4.144, 6.004, 15.138], [1.804, 10.463, 23.572], [7.035, 1.325, 18.096], [0.06, 5.176, 21.624], [7.042, 6.691, 18.634], [0.056, 9.171, 23.203], [1.805, 6.583, 22.108], [0.053, 10.425, 21.619], [8.752, 3.972, 19.391], [3.54, 8.65, 18.135], [3.554, 10.42, 21.617], [0.056, 3.919, 23.205], [7.057, 2.446, 21.813], [1.804, 2.769, 23.629], [5.142, 6.211, 19.96], [1.82, 7.503, 18.349], [3.563, 6.233, 18.075], [0.721, 5.678, 17.808], [8.807, 8.02, 23.63], [9.188, 6.546, 19.843], [5.305, 10.461, 23.574], [7.171, 10.464, 19.454], [0.057, 7.701, 21.813], [0.249, 1.021, 14.568], [3.485, 3.479, 17.909], [8.804, 10.462, 23.578], [3.539, 10.209, 19.503], [8.807, 1.333, 22.103], [3.556, 9.169, 23.202], [10.463, 10.206, 19.492], [1.806, 8.023, 23.632], [5.243, 0.957, 19.934], [5.605, 7.468, 16.766], [7.058, 10.419, 21.618], [3.555, 7.695, 21.816], [5.563, 8.972, 19.366], [1.706, 9.062, 19.675], [0.825, 3.118, 16.591], [7.359, 4.938, 16.031], [0.056, 2.453, 21.81], [9.722, 1.743, 16.117], [1.816, 6.29, 20.008], [7.057, 7.696, 21.814], [8.803, 5.211, 23.575], [3.506, 4.763, 19.5], [8.888, 1.0, 20.046], [8.761, 9.041, 19.716], [5.306, 2.769, 23.627], [3.552, 5.168, 21.622], [10.464, 4.915, 19.589], [7.956, 1.371, 15.295], [7.054, 5.17, 21.619], [3.555, 2.446, 21.814], [5.304, 5.21, 23.577], [3.555, 3.917, 23.205], [8.808, 2.77, 23.631], [1.803, 1.335, 22.099], [0.111, 0.868, 17.758], [5.306, 8.02, 23.628], [7.056, 3.917, 23.203], [1.806, 5.212, 23.584], [2.699, 6.764, 14.766], [2.047, 7.624, 16.155], [1.794, 1.047, 19.911], [6.769, 3.69, 14.681], [8.922, 6.322, 16.848], [3.29, 8.099, 13.527], [7.722, 8.967, 17.554], [8.977, 3.707, 16.217], [10.44, 8.35, 17.969], [8.681, 7.69, 18.223], [5.071, 7.457, 18.359], [9.281, 5.572, 14.334], [5.28, 3.647, 19.74], [1.54, 5.358, 14.748], [8.104, 6.452, 13.316], [6.393, 4.208, 17.561]]}, "structure_after_r2SCAN": {"cell_angstrom": [10.5, 10.5, 29.0], "elements": "Si O Si Si Si O O O O Si O O Si O O O O O Si O O Si O O Si Si O Si O Si O O O O Si O O Si O Si O O O Si Si O Si Si Si O Si O O O Si O O O O O O O O Si O O O O O Si O O O Hf Hf Hf Hf Hf Hf O Hf O Hf O O O O O Hf Hf O O O O Hf O O O Hf O O O O O Hf O O O O Hf Hf Hf Hf O O O O O O O O Hf O Hf O O O Hf O O O O Hf O O O O Hf O Hf O O Hf O Mo O O O O O O O O Mo Mo O O O Mo O", "tags": "1111011000111011111000110010011000100100011110010011110001100100001101111212212111112121222112222111121212112122121122111121122111221122222212221111111111111111", "positions_angstrom": [[8.7, 9.374, 11.922], [7.874, 0.244, 11.814], [5.328, 8.866, 10.942], [2.255, 7.264, 9.67], [8.864, 7.868, 6.527], [0.286, 1.849, 12.09], [1.343, 6.115, 10.368], [5.533, 2.681, 6.865], [7.373, 4.471, 6.225], [2.384, 2.802, 9.08], [1.911, 10.125, 12.788], [9.38, 3.961, 10.564], [6.137, 6.033, 11.031], [10.433, 10.126, 8.756], [4.172, 9.74, 10.228], [8.859, 1.816, 9.64], [8.91, 8.666, 10.462], [3.286, 1.732, 9.883], [7.768, 7.956, 9.538], [9.747, 3.645, 5.576], [7.304, 3.575, 8.669], [9.928, 2.061, 5.956], [6.914, 5.45, 12.334], [10.063, 9.801, 12.605], [4.35, 5.27, 8.985], [6.373, 3.944, 7.375], [2.374, 8.344, 10.873], [0.784, 9.171, 7.743], [3.167, 4.187, 8.865], [0.573, 6.028, 11.808], [0.783, 4.455, 12.211], [6.188, 0.344, 5.846], [8.029, 0.079, 7.691], [1.421, 7.861, 8.429], [0.21, 3.252, 11.264], [2.064, 2.247, 7.617], [4.922, 0.519, 8.198], [6.336, 0.66, 12.104], [10.311, 8.581, 6.606], [8.949, 4.845, 6.357], [3.718, 6.763, 9.064], [9.509, 6.377, 11.859], [8.021, 8.232, 12.894], [8.874, 3.503, 9.073], [4.544, 0.741, 9.752], [1.906, 10.106, 7.06], [2.13, 1.106, 6.484], [0.539, 0.528, 13.039], [5.07, 1.144, 6.698], [5.334, 5.141, 7.716], [6.721, 2.104, 14.842], [5.629, 9.701, 12.294], [5.708, 1.307, 10.738], [7.312, 6.479, 10.016], [7.746, 10.481, 6.086], [3.649, 1.097, 5.9], [9.071, 6.394, 5.852], [5.172, 4.945, 10.352], [6.484, 8.904, 9.792], [9.815, 1.931, 7.585], [0.899, 1.515, 5.485], [5.594, 1.916, 15.968], [9.45, 4.824, 7.914], [9.256, 0.728, 8.524], [8.181, 7.773, 8.012], [7.981, 8.925, 5.646], [1.208, 7.204, 12.819], [6.18, 1.577, 13.384], [8.751, 1.072, 5.368], [2.166, 8.548, 12.456], [5.195, 7.314, 11.391], [1.058, 3.019, 9.912], [3.745, 0.864, 17.889], [7.309, 9.062, 23.152], [0.256, 4.913, 16.052], [9.059, 6.478, 22.053], [5.557, 1.226, 22.051], [2.128, 2.141, 18.092], [5.557, 6.475, 22.054], [7.156, 6.583, 14.721], [7.186, 4.685, 19.458], [1.847, 3.574, 19.519], [5.508, 2.176, 17.936], [4.333, 5.959, 15.022], [2.056, 10.357, 23.522], [7.285, 1.232, 18.019], [0.312, 5.069, 21.574], [7.283, 6.618, 18.62], [0.308, 9.065, 23.153], [2.057, 6.476, 22.058], [0.304, 10.318, 21.569], [9.011, 3.884, 19.317], [3.799, 8.545, 18.103], [3.806, 10.314, 21.567], [0.308, 3.812, 23.155], [7.309, 2.339, 21.763], [2.055, 2.663, 23.578], [5.392, 6.101, 19.908], [2.069, 7.413, 18.298], [3.817, 6.131, 18.034], [0.96, 5.597, 17.758], [9.059, 7.914, 23.58], [9.436, 6.451, 19.8], [5.557, 10.355, 23.523], [7.419, 10.372, 19.393], [0.309, 7.595, 21.763], [0.369, 0.987, 14.566], [3.721, 3.387, 17.865], [9.056, 10.355, 23.527], [3.79, 10.11, 19.448], [9.059, 1.227, 22.052], [3.808, 9.062, 23.151], [10.713, 10.116, 19.446], [2.058, 7.916, 23.581], [5.5, 0.858, 19.873], [5.834, 7.291, 16.745], [7.31, 10.312, 21.567], [3.807, 7.588, 21.765], [5.796, 8.872, 19.342], [1.946, 8.965, 19.626], [1.016, 3.048, 16.56], [7.571, 4.947, 16.004], [0.307, 2.346, 21.76], [9.869, 1.705, 16.131], [2.069, 6.184, 19.955], [7.309, 7.589, 21.764], [9.055, 5.104, 23.524], [3.738, 4.656, 19.454], [9.127, 0.903, 19.986], [9.01, 8.936, 19.711], [5.558, 2.663, 23.577], [3.804, 5.062, 21.571], [10.722, 4.816, 19.54], [8.134, 1.378, 15.215], [7.305, 5.063, 21.569], [3.807, 2.34, 21.764], [5.556, 5.104, 23.527], [3.806, 3.811, 23.154], [9.059, 2.663, 23.58], [2.055, 1.228, 22.049], [0.332, 0.785, 17.722], [5.558, 7.914, 23.578], [7.308, 3.81, 23.152], [2.058, 5.106, 23.534], [2.877, 6.718, 14.704], [2.293, 7.57, 16.125], [2.039, 0.947, 19.849], [6.955, 3.716, 14.656], [9.161, 6.272, 16.815], [3.37, 8.073, 13.456], [7.952, 8.898, 17.56], [9.166, 3.666, 16.19], [10.679, 8.269, 17.922], [8.931, 7.617, 18.223], [5.328, 7.34, 18.346], [9.362, 5.488, 14.29], [5.53, 3.55, 19.696], [1.707, 5.328, 14.697], [8.182, 6.414, 13.295], [6.643, 4.143, 17.527]]}, "run_times": ["melt and quench of 2 cells with the learned potential PET-MAD, 64 runs (160 atoms): 2,015 to 5,347 s each on 4 vCPUs (AMD EPYC, Intel Xeon).", "r²SCAN relaxation, 128 runs (160 atoms): 120 to 696 s each on 16 vCPUs (AMD EPYC, Intel Xeon).", "HSE06 single point, 4 runs (160 atoms): 704 to 788 s each on 16 vCPUs (AMD EPYC, Intel Xeon)."]}